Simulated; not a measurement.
{"material": "P6₃/mmc Cd(0001) on Im-3m Fe(111)", "family": "joints between two conductors", "design": {"substrate": "Fe", "film": "Cd", "fit": 1}, "method": "One abrupt interface between two stoichiometric slabs in vacuum, at 0 K, with the film strained to the substrate. Indices are on the axes of each space group's standard setting. Each crystal was relaxed beforehand in r²SCAN+rVV10 in VASP. The learned potential PET-MAD ranked its faces and endings, and with D3 chose the arrangement, and but for magnetic metals and some other magnets set the film's thinning and inner displacements and each slab's far face, which DFT holds as they are. r²SCAN+rVV10 in our DFT code (PAW, 480 eV, dipole correction) relaxed up to 6 Å on each side of the interface, and the same atoms of each slab alone, for up to three pairs of endings. The values are those of the pair with the highest work of separation less the cost of its two cuts, which is the potential's less what the bare slabs gain in DFT.", "check_against_measurements": {"summary": "The works were compared with published values for 30 pairs. The 6 pairs of solid elements, whose values rest on estimated surface energies, were 0.27 J/m² off (root mean square), but the 24 of a metal on a carbide, nitride or boride, mostly measured as liquid drops and then raised by 28% (the median by which the solid metals' calculated surface energies exceed their liquids' measured surface tensions), were 1.3 J/m² too high on average, and their differences hardly beat predicting none (1.15 against 1.26 J/m²). The work functions of 41 faces, nearly all of elements, were 0.31 eV off, and 0.11 eV too low on average. Works between other compounds, and the distance, are unchecked. About a fifth of the library was added after this comparison: most of its magnets, ordered alloys and semimetals, every crystal of over 24 atoms, and those with Pr, Nd or a noble gas.", "properties": {"work of separation": {"bar": "missed, with an error in a change of 1.18 J/m², against a bar of 0.45 and 1.44 for predicting no change", "least_change_taken_as_resolved": "1.45 J/m²"}, "contact potential": {"bar": "missed, with an error in a change of 0.41 eV, against a bar of 0.30 and 0.82 for predicting no change", "least_change_taken_as_resolved": "0.45 eV"}}}, "warnings": ["Nothing tests how far the two crystals would react in time, or whether this interface could be grown. Other faces, endings or oxygen contents can give very different values."], "caution": "Some of these results are doubtful; see the notes after them.", "substrate": {"formula": "Fe", "space_group": "Im-3m", "lattice_lengths_A": [2.855, 2.855, 2.855], "face": "(111)", "cells_in_the_ending": 1, "outer_planes_before_relaxing": "Fe, Fe at 0.8 Å, Fe at 1.6 Å, Fe at 2.5 Å", "bare_work_function_eV": 3.84}, "film": {"formula": "Cd", "space_group": "P6_3/mmc", "lattice_lengths_A": [2.981, 2.981, 5.549], "face": "(0001)", "cells_in_the_ending": 1, "outer_planes_before_relaxing": "Cd, Cd at 2.8 Å", "note": "The lattice lengths are the unstrained crystal's, and the bare levels the strained film's.", "bare_work_function_eV": 4.01}, "fit": "7 cells of Cd(0001) on 4 of Fe(111), with [41-50] along [10-1], in 56.5 Å² and 91 atoms; the film is strained by +2.4% and +2.4% in the plane and −5.3% along its normal", "values": {"work_of_separation_J_per_m2": 2.39, "shortest_distance_across_A": 2.67, "contact_potential_eV": 0.17}, "standard_errors": {}, "definitions": {"work_of_separation_J_per_m2": "The energy to part the interface into two relaxed slabs, with the film still strained.", "shortest_distance_across_A": "The shortest distance between an atom of the substrate and one of the film.", "contact_potential_eV": "The film's work function less the substrate's, on the bare faces that join."}, "search": ["the learned potential PET-MAD, with D3's dispersion, relaxed 32 placings, and has a work of separation of 2.57 J/m² for this one", "Cd ends, before relaxing and in one cell of its face, in Cd, Cd at 2.8 Å", "the potential has no spin, and was given Cr in place of Fe", "in the search, ferromagnetic Fe kept its bulk's structure throughout"], "other_endings": [], "bonding": "shortest distance across 2.67 Å (Cd–Fe, the film's atom first); contacts within 1.17 times their covalent radii and 0.7 Å of both atoms' shortest: Cd–Fe 47.8 per nm² at 2.67–3.17 Å", "structure": {"cell_A": [[8.075, 0.0, 0.0], [-4.038, 6.993, 0.0], [0.0, 0.0, 38.4]], "symbols": "Fe Fe Fe Fe Fe Fe Fe Fe Fe Fe Fe Fe Fe Fe Fe Fe Fe Fe Fe Fe Fe Fe Fe Fe Fe Fe Fe Fe Fe Fe Fe Fe Fe Fe Fe Fe Fe Fe Fe Fe Fe Fe Fe Fe Fe Fe Fe Fe Fe Fe Fe Fe Fe Fe Fe Fe Cd Cd Cd Cd Cd Cd Cd Cd Cd Cd Cd Cd Cd Cd Cd Cd Cd Cd Cd Cd Cd Cd Cd Cd Cd Cd Cd Cd Cd Cd Cd Cd Cd Cd Cd", "substrate_atoms": 56, "positions_from_the_learned_potential_A": [[-0.0, 2.33, 7.57], [8.07, 0.0, 8.39], [2.02, 1.17, 9.21], [-0.0, 2.33, 10.04], [0.0, 0.0, 10.86], [2.02, 1.17, 11.69], [-0.0, 2.33, 12.51], [-0.0, 0.0, 13.33], [2.02, 1.17, 14.16], [0.0, 2.33, 14.98], [-0.0, 0.0, 15.81], [2.02, 1.17, 16.63], [0.0, 2.33, 17.46], [0.0, 0.0, 18.28], [-2.02, 5.83, 7.57], [-2.02, 3.5, 8.39], [0.0, 4.66, 9.21], [-2.02, 5.83, 10.04], [-2.02, 3.5, 10.86], [0.0, 4.66, 11.69], [-2.02, 5.83, 12.51], [-2.02, 3.5, 13.33], [-0.0, 4.66, 14.16], [-2.02, 5.83, 14.98], [-2.02, 3.5, 15.81], [0.0, 4.66, 16.63], [-2.02, 5.83, 17.46], [-2.02, 3.5, 18.28], [4.04, 2.33, 7.57], [4.04, 0.0, 8.39], [6.06, 1.17, 9.21], [4.04, 2.33, 10.04], [-0.0, 6.99, 10.86], [6.06, 1.17, 11.69], [4.04, 2.33, 12.51], [4.04, 0.0, 13.33], [6.06, 1.17, 14.16], [4.04, 2.33, 14.98], [4.04, 0.0, 15.81], [6.06, 1.17, 16.63], [4.04, 2.33, 17.46], [-0.0, 6.99, 18.28], [2.02, 5.83, 7.57], [2.02, 3.5, 8.39], [4.04, 4.66, 9.21], [2.02, 5.83, 10.04], [2.02, 3.5, 10.86], [4.04, 4.66, 11.69], [2.02, 5.83, 12.51], [2.02, 3.5, 13.33], [4.04, 4.66, 14.16], [2.02, 5.83, 14.98], [2.02, 3.5, 15.81], [4.04, 4.66, 16.63], [2.02, 5.83, 17.46], [2.02, 3.5, 18.28], [0.97, 4.31, 30.83], [2.7, 3.98, 28.13], [0.97, 4.31, 25.55], [2.73, 4.01, 22.59], [0.84, 5.13, 20.18], [6.16, 3.32, 30.83], [-0.19, 2.98, 28.13], [6.16, 3.32, 25.55], [-0.1, 2.93, 23.16], [-1.86, 3.55, 21.05], [0.39, 1.32, 30.83], [2.12, 0.98, 28.13], [0.39, 1.32, 25.55], [2.15, 1.04, 22.89], [0.58, 2.1, 20.26], [3.27, 2.32, 30.83], [5.0, 1.98, 28.13], [3.27, 2.32, 25.55], [5.03, 1.86, 23.06], [3.5, 2.01, 20.32], [5.58, 0.32, 30.83], [3.27, 6.98, 28.13], [5.58, 0.32, 25.55], [3.29, 6.94, 22.09], [6.06, 1.01, 19.65], [3.85, 5.31, 30.83], [-2.5, 4.98, 28.13], [3.85, 5.31, 25.55], [-2.63, 5.2, 23.16], [3.89, 4.77, 19.71], [-1.34, 6.31, 30.83], [0.39, 5.98, 28.13], [-1.34, 6.31, 25.55], [0.46, 5.96, 22.97], [-1.88, 6.39, 20.29]], "relaxed_positions_A": [[0.0, 2.33, 7.57], [8.07, 0.0, 8.39], [2.02, 1.17, 9.21], [0.0, 2.33, 10.04], [0.0, 0.0, 10.86], [2.02, 1.17, 11.69], [0.0, 2.33, 12.51], [-0.0, 0.0, 13.32], [2.01, 1.17, 14.15], [-0.01, 2.34, 14.96], [-0.01, 0.0, 15.8], [2.03, 1.19, 16.71], [-0.03, 2.32, 17.4], [0.16, 0.08, 18.17], [-2.02, 5.83, 7.57], [-2.02, 3.5, 8.39], [0.0, 4.66, 9.21], [-2.02, 5.83, 10.04], [-2.02, 3.5, 10.86], [0.0, 4.66, 11.69], [-2.02, 5.83, 12.51], [-2.02, 3.5, 13.32], [-0.0, 4.67, 14.16], [-2.02, 5.83, 14.96], [-2.02, 3.51, 15.82], [0.02, 4.68, 16.74], [-2.05, 5.81, 17.4], [-1.89, 3.57, 18.22], [4.04, 2.33, 7.57], [4.04, 0.0, 8.39], [6.06, 1.17, 9.21], [4.04, 2.33, 10.04], [0.0, 6.99, 10.86], [6.06, 1.17, 11.69], [4.04, 2.33, 12.51], [4.04, 0.0, 13.32], [6.05, 1.17, 14.15], [4.04, 2.34, 14.99], [4.03, 0.01, 15.8], [6.04, 1.16, 16.65], [4.1, 2.36, 17.5], [-0.17, 7.01, 18.15], [2.02, 5.83, 7.57], [2.02, 3.5, 8.39], [4.04, 4.66, 9.21], [2.02, 5.83, 10.04], [2.02, 3.5, 10.86], [4.04, 4.66, 11.69], [2.02, 5.83, 12.51], [2.02, 3.5, 13.32], [4.03, 4.67, 14.15], [2.01, 5.83, 15.0], [2.02, 3.51, 15.79], [4.01, 4.66, 16.67], [2.03, 5.84, 17.53], [1.96, 3.38, 18.13], [0.94, 4.37, 30.77], [2.67, 4.03, 28.07], [0.94, 4.37, 25.48], [2.72, 4.04, 22.5], [0.77, 5.08, 19.92], [6.13, 3.37, 30.77], [-0.21, 3.03, 28.07], [6.13, 3.37, 25.48], [-0.13, 2.98, 23.04], [-1.96, 3.49, 20.9], [0.36, 1.37, 30.77], [2.1, 1.03, 28.07], [0.36, 1.37, 25.48], [2.09, 1.05, 22.81], [0.55, 2.07, 20.15], [3.25, 2.37, 30.77], [4.98, 2.03, 28.07], [3.25, 2.37, 25.48], [5.01, 1.87, 23.01], [3.46, 1.98, 20.24], [5.56, 0.37, 30.77], [3.25, 7.03, 28.07], [5.56, 0.37, 25.48], [3.23, 6.93, 21.93], [6.03, 0.98, 19.4], [3.83, 5.36, 30.77], [-2.52, 5.03, 28.07], [3.83, 5.36, 25.48], [-2.63, 5.19, 23.06], [3.86, 4.74, 19.45], [-1.37, 6.36, 30.77], [0.36, 6.03, 28.07], [-1.37, 6.36, 25.48], [0.45, 5.97, 22.83], [-1.9, 6.36, 20.2]], "largest_force_eV_per_A": 0.043}, "notes_on_the_results": {"warnings": ["In the joined cell, through much of the slab of Cd, some distances between neighbours have changed by about 0.3 Å beyond any strain, so it may no longer have the structure that is named."]}, "run_times": ["structure search with the learned potential PET-MAD and D3 (91 atoms): 118 s on 16 vCPUs (Intel Xeon).", "r²SCAN+rVV10 relaxation of a slab in our DFT code, 3 runs (35 to 91 atoms): 21 to 1,234 s each on 16 vCPUs (AMD EPYC, Intel Xeon).", "r²SCAN+rVV10 single point of a slab in our DFT code (91 atoms): 1,026 s on 60 vCPUs (Intel Xeon).", "r²SCAN+rVV10 single point of a slab in our DFT code, 2 runs (35 to 56 atoms): 163 to 682 s each on 16 vCPUs (AMD EPYC, Intel Xeon)."]}